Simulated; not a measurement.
{"formula": "BaEuCu2Se2F2", "space_group": "P4mm", "property": "band gap", "method": {"name": "HSE06, without phonons or spin–orbit coupling", "program": "our DFT code", "known_error": "In our tests on three rock-salt chalcogenides of divalent europium, HSE06's gap was 1 to 1.5 eV narrower than the measured one, and we have no test on its other compounds."}, "notes": ["The least direct gap is taken within one spin.", "With divalent europium this gap depends on the code: VASP's is usually about 0.3 eV narrower than our DFT code's.", "HSE06 with spin–orbit coupling isn't set up here for magnets.", "The remaining notes are on the crystal's structure and ground state.", "r²SCAN can make the volume of a compound of divalent Eu 5% too small.", "r²SCAN puts europium's filled 4f states too high, so the real gap may be much wider than r²SCAN's.", "r²SCAN can choose the wrong magnetic order, or give one to a crystal that really has none."], "caution": "The crystal's structure or ground state is in some doubt; see the notes after the results.", "values": {"band_gap_eV": 2.21, "gap_type": "indirect, but nearly direct", "valence_top_at": "Z", "conduction_bottom_at": "Γ", "least_direct_gap_eV": 2.23, "least_direct_gap_at": "Γ", "band_gap_with_spin_orbit_eV": null}, "structure": {"cell": {"a": 4.117, "c": 8.992}, "sites": [["Ba", "1a", 0, 0, 0], ["Eu", "1b", 0.5, 0.5, 0.3376], ["Cu", "2c", 0.5, 0, 0.655], ["Se", "1a", 0, 0, 0.4964], ["Se", "1b", 0.5, 0.5, 0.8181], ["F", "2c", 0.5, 0, 0.1816]], "relaxed_in": "r²SCAN", "starting_structure": "a calculated one from the Open Quantum Materials Database"}, "ground_state": {"method": "r²SCAN", "program": "our DFT code", "energy_above_hull_meV_per_atom": 30, "band_gap_eV": 0.42, "magnetic_order": "ferromagnetic", "kind_of_order_is_decided_in_this_method": false}, "notes_on_the_results": {"notes": ["Both edges belong to the majority spin.", "The remaining notes are on the crystal's structure and ground state.", "The magnetic order is undecided, since the lowest states are too close to rank with confidence.", "The gap depends on the order: in r²SCAN and on the same k-points, another state, with opposed spins and no net moment, has a gap that is 0.15 eV wider."]}, "run_times": {"this_property": ["Our DFT code, HSE06 single point with band energies (8 atoms, 75 k-points, bands at 6 k-points, spin-polarised): 20 s on 16 vCPUs (AMD EPYC)."]}}